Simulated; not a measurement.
{"formula": "Cs2NpF8", "space_group": "I4/mmm", "property": "magnetic ground state among collinear orders", "method": {"name": "r²SCAN", "program": "dft", "known_error": "On compounds of Ce, Yb and the actinides in our tests, it told rightly whether a magnet has a net moment or is an antiferromagnet in 29 of 41, and gave moments to 30 of 43 that have no magnetic order."}, "notes": ["The moments are spins alone, and a site's is that within a sphere whose radius is about 0.4 of its atom's shortest bond.", "The values with spin–orbit coupling rest on a further run, with no atom moved and the spins started along c. All the others leave it out. A small change in an actinide's spin doesn't show that the coupling matters little.", "A partly filled 5f shell has several states in r²SCAN, and a calculation can end in one that is up to 0.1 eV per atom above the lowest, with another gap and another ranking of the magnetic orders.", "The moments on neptunium are the spins alone, without the orbital moment, which opposes the spin and is usually as large or larger. The real moments on neptunium, and their order, may be quite different, or they may vanish.", "r²SCAN puts the filled 5f levels of neptunium too high and the empty ones too low, so the real gap may be much wider than r²SCAN's, as it was by 1.5 to 2 eV in our tests of three dioxides.", "With spin–orbit coupling a gap in r²SCAN is usually too narrow, so it needn't be nearer the real one than the gap without."], "caution": "Some of these results are doubtful; see the notes after them.", "values": {"magnetic_order": "ferromagnetic", "kind_of_order_is_decided_in_this_method": false, "net_moment_μB_per_formula_unit": 1.0, "magnetisation_T": 0.042, "site_moments_μB": {"Np": 0.94}, "with_spin_orbit": {"sizes_of_spin_moments_μB": {"Np": 0.85}, "net_spin_moment_μB_per_formula_unit": 0.9}, "without_it_on_the_same_k_points": {"sizes_of_spin_moments_μB": {"Np": 0.94}, "net_spin_moment_μB_per_formula_unit": 1.0}}, "structure": {"cell": {"a": 7.061, "c": 11.173}, "sites": [["Cs", "4d", 0, 0.5, 0.25], ["Np", "2a", 0, 0, 0], ["F", "16m", 0.1732, 0.1732, 0.1091]], "relaxed_in": "r²SCAN", "starting_structure": "a guess, made by putting other elements into another crystal's structure, and relaxing or resizing it with learned potentials"}, "ground_state": {"method": "r²SCAN", "program": "dft", "energy_above_hull_meV_per_atom": 0}, "notes_on_the_results": {"notes": ["By their coarse meshes of k-points, the list's energies can be several meV off.", "The magnetic order is undecided, since the lowest states are too close to rank with confidence. One of them has opposed spins and no net moment, and the values are for another.", "This is the lowest state found from six collinear starts. The list's distances and energies, per Np, are from rougher runs with fewer k-points, on the structure relaxed from parallel spins. With the full k-points, and relaxed only where that promised a gain, the best other state lies within 0.1 meV per Np of it. The list leaves out further states, from +107 up."]}}